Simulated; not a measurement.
{"formula": "CaSn2O4", "space_group": "Imma", "property": "electric field gradients and quadrupole couplings", "method": {"name": "r²SCAN", "program": "dft", "known_error": "In our tests on 74 crystals, 83 quadrupole couplings of various elements lay typically 10% from the measured ones, and within 25% four times in five, though small ones can be far off."}, "notes": ["The gradients are for atoms at rest. Vzz is the tensor's principal value of largest size. A coupling is the size of eQVzz/h, for the isotope's tabulated quadrupole moment Q (Stone, IAEA, INDC(NDS)-0833, 2021). A site's number counts its element's sites in the structure's order.", "Spin–orbit coupling is left out, which can move the gradients at and beside Sn. In our tests it moved some heavy elements' by next to nothing, and Bi's in Bi₂Se₃ by over half.", "The remaining notes are on the crystal's structure and ground state.", "The gap in r²SCAN is typically 20 to 30% too narrow, by our tests."], "caution": "The crystal's structure or ground state is in some doubt; see the notes after the results.", "values": {"sites": {"Ca": {"Vzz_1e21_V_per_m2": -4.67, "asymmetry": 0.34, "isotope": "43Ca", "quadrupole_coupling_size_MHz": 4.61, "highest_NQR_line_MHz": 0.976}, "Sn1": {"Vzz_1e21_V_per_m2": -6.95, "asymmetry": 0.04}, "Sn2": {"Vzz_1e21_V_per_m2": 25.9, "asymmetry": 0.79}, "O1": {"Vzz_1e21_V_per_m2": -6.55, "asymmetry": 0.72, "Vzz_axis": "towards a neighbouring Ca", "isotope": "17O", "quadrupole_coupling_size_MHz": 4.06, "highest_NQR_line_MHz": 1.12}, "O2": {"Vzz_1e21_V_per_m2": 6.46, "asymmetry": 0.02, "Vzz_axis": "at 26° to its shortest bond (to Sn)", "isotope": "17O", "quadrupole_coupling_size_MHz": 4.0, "highest_NQR_line_MHz": 1.2}}}, "structure": {"cell": {"a": 6.241, "b": 7.549, "c": 9.138}, "sites": [["Ca", "4a", 0, 0, 0], ["Sn", "4c", 0.25, 0.25, 0.25], ["Sn", "4e", 0, 0.25, 0.6297], ["O", "8h", 0, 0.0687, 0.2475], ["O", "8i", 0.2452, 0.25, 0.0195]], "relaxed_in": "r²SCAN", "starting_structure": "a calculated one from the Alexandria database"}, "ground_state": {"method": "r²SCAN", "program": "dft", "energy_above_hull_meV_per_atom": 119, "magnetic_order": "none"}, "notes_on_the_results": {"notes": ["By Löwdin's projections, O1's p orbital along the axis of Vzz holds 1.80 electrons, and the two across it 1.63 each on average; O2's p orbital along the axis of Vzz holds 1.56 electrons, and the two across it 1.76 each on average. These counts move charge from anions to cations, so they compare only between sites with like neighbours, and to about 0.03 electron. In our tests an imbalance of under 0.2 electron followed the gradient poorly.", "The remaining notes are on the crystal's structure and ground state.", "Learned potentials relaxed some other structures of this formula and put them higher, and DFT didn't calculate them, so one may still be lower."]}, "run_times": {"this_property": ["r²SCAN single point with electric field gradients (14 atoms, 192 k-points): 11 s on 4 vCPUs (AMD EPYC).", "r²SCAN single point (14 atoms, 192 k-points): 18 s on 4 vCPUs (AMD EPYC).", "Together these used 1.9 vCPU-minutes."]}}